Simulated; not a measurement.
{"formula": "CuTaS3", "space_group": "Pnma", "property": "electric field gradients and quadrupole couplings", "method": {"name": "r²SCAN", "program": "dft", "known_error": "In our tests on 74 crystals, 83 quadrupole couplings of various elements lay typically 10% from the measured ones, and within 25% four times in five, though small ones can be far off."}, "notes": ["The gradients are for atoms at rest. Vzz is the tensor's principal value of largest size. A coupling is the size of eQVzz/h, for the isotope's tabulated quadrupole moment Q (Stone, IAEA, INDC(NDS)-0833, 2021). A site's number counts its element's sites in the structure's order.", "Spin–orbit coupling is left out, which can move the gradients at and beside Ta. In our tests it moved some heavy elements' by next to nothing, and Bi's in Bi₂Se₃ by over half.", "The remaining notes are on the crystal's structure and ground state.", "r²SCAN puts Cu's and Ag's filled d levels too high, so such a compound's gap is typically 0.6 to 1.1 eV too narrow, and can close."], "values": {"sites": {"Cu": {"Vzz_1e21_V_per_m2": 3.25, "asymmetry": 0.54, "Vzz_axis": "towards a neighbouring S", "isotope": "63Cu", "quadrupole_coupling_size_MHz": 17.3, "highest_NQR_line_MHz": 9.06}, "Ta": {"Vzz_1e21_V_per_m2": -10.1, "asymmetry": 0.4, "isotope": "181Ta", "quadrupole_coupling_size_MHz": 774, "highest_NQR_line_MHz": 163}, "S1": {"Vzz_1e21_V_per_m2": 2.39, "asymmetry": 0.38, "isotope": "33S", "quadrupole_coupling_size_MHz": 4.01, "highest_NQR_line_MHz": 2.06}, "S2": {"Vzz_1e21_V_per_m2": -2.39, "asymmetry": 0.21, "isotope": "33S", "quadrupole_coupling_size_MHz": 4.01, "highest_NQR_line_MHz": 2.02}, "S3": {"Vzz_1e21_V_per_m2": -6.79, "asymmetry": 0.21, "isotope": "33S", "quadrupole_coupling_size_MHz": 11.4, "highest_NQR_line_MHz": 5.74}}}, "structure": {"cell": {"a": 9.555, "b": 3.509, "c": 11.871}, "sites": [["Cu", "4c", 0.2289, 0.25, 0.2138], ["Ta", "4c", 0.3937, 0.25, 0.8679], ["S", "4c", 0.2765, 0.25, 0.4011], ["S", "4c", 0.4196, 0.25, 0.0985], ["S", "4c", 0.4164, 0.25, 0.6765]], "relaxed_in": "r²SCAN", "starting_structure": "a measured one from the Crystallography Open Database"}, "ground_state": {"method": "r²SCAN", "program": "dft", "energy_above_hull_meV_per_atom": 0, "magnetic_order": "none"}, "notes_on_the_results": {"notes": ["By Löwdin's projections, Cu's d orbitals hold 9.67 electrons, and dxy + dx²−y² − (dxz + dyz)/2 − dz² is +0.06, with z along the axis of Vzz. These counts move charge from anions to cations, so they compare only between sites with like neighbours, and to about 0.03 electron. A positive imbalance makes Vzz more positive, but uneven p orbitals, which aren't counted, often outweigh it."]}, "run_times": {"this_property": ["r²SCAN single point with electric field gradients (20 atoms, 96 k-points): 16 s on 4 vCPUs (AMD EPYC).", "r²SCAN single point (20 atoms, 96 k-points): 23 s on 4 vCPUs (AMD EPYC).", "Together these used 2.6 vCPU-minutes."]}}